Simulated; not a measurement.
{"molecule": "TaCl3(NMe2)", "what": "The cross section and rate for the ionisation of trichloro(dimethylamido)tantalum by electrons, with its polarisability, in the gas", "formula": "C2H6Cl3NTa", "ligands": {"NMe2": "dimethylamido"}, "about": "Each species is calculated as one molecule in vacuum, in its lowest form found. Molecules are chosen to fill series, and some have never been made.", "series": ["The ions of MCl3(NMe2), in the gas", "The ions of TaCl3X, in the gas", "The ions of TaClₙ(NMe2), in the gas", "The ions of TaCl₄₋ₙ(NMe2)ₙ, in the gas"], "method": {"structure": "The lowest form found of the neutral, a doublet, from starts that the learned potential OrbMol-v2 proposed. It was relaxed in ωB97X-D3(BJ), in PySCF.", "cross_section": "The binary-encounter-Bethe (BEB) model of Kim and Rudd (Phys. Rev. A 50, 3954), a formula with no fitted constant, on the binding and kinetic energies of Hartree–Fock orbitals from PySCF 2.15.1. Those are in def2-TZVP. The level with the largest share (96%) of the orbital that ωB97X-D3(BJ)'s ion lacks is moved to ωB97M-V's vertical ionisation energy, as is any that lies above that, and the others keep Hartree–Fock's energies, which are often too deep. The rates depend strongly on those levels, so they're rougher than the peak. It's the total over all the ions that a collision gives, but leaves out excitation followed by autoionisation. Orbitals of like energies are listed together. Atoms beyond Ne have that basis uncontracted, and SBKJC core potentials, after Huo and Kim (Chem. Phys. Lett. 319, 576). Ionisation from those cores is left out.", "on_G₀W₀'s_levels": "The same sum, on ωB97X-D3(BJ)'s orbitals in that basis, with their binding energies from PySCF's G₀W₀ (density-fitted, by analytic continuation), and with no level moved. Each estimates a band of the photoelectron spectrum, without spin–orbit coupling, though beyond about 20 eV a real band often breaks up into satellites. Levels that DFT puts deeper than 40 eV only keep DFT's energies, and are marked so. A level's make-up is Löwdin's, in the free atoms' orbitals. Each spin has levels of its own, which only roughly stand for the ion's multiplets.", "dipole_and_polarisability": "ωB97M-V without its VV10 term, in PySCF, with all electrons in x2c-TZVPPall and diffuse functions. The polarisability is the electronic part alone, from the dipole in small static fields."}, "checks_against_measurements": ["On 1 measured peak cross section of a transition metal's compound, BEB on Hartree–Fock's levels is off by 0.30 Å² (2.0%), but that is too few to judge. BEB on G₀W₀'s levels is off by 9.7%.", "The rates, and the cross sections away from the peak, aren't checked.", "On 23 measured first photoelectron bands of transition metals' compounds (mostly closed shells), G₀W₀ is off by a mean of 0.25 eV (2.6%) and at most 0.7 eV, which passes the limit of 5% that was set beforehand. Their deeper levels aren't checked.", "On 16 measured polarisabilities (of hydrides, halides, three metallocenes and OsO4), ωB97M-V is off by a mean of 0.31 Å³ (3.6%), which passes the limit of 6% that was set beforehand, as do its trends. It had no case like this one, so this counts as unchecked."], "vertical_ionisation_energy_eV": {"ωB97M-V": 6.97, "PBE0-D3(BJ)": 6.85, "r²SCAN-D4": 6.72, "B2GP-PLYP-D3(BJ)": 6.69, "CCSD(T)": 6.79}, "Hartree–Fock_orbitals_[binding_eV,kinetic_eV,electrons]": [[8.9, 42.3, 1, "moved to the ionisation energy"], [10.5, 38.3, 1], [10.8, 39.2, 1], [12.3, 23.8, 2], [12.7, 23.4, 2], [13.0, 24.2, 5], [13.7, 22.2, 2], [13.7, 29.2, 1], [13.9, 25.9, 2], [14.1, 34.2, 2], [14.3, 27.2, 2], [14.8, 24.1, 2], [15.0, 32.3, 2], [15.6, 27.5, 2], [17.4, 34.3, 2], [17.8, 26.5, 2], [18.2, 30.4, 2], [23.4, 40.5, 2], [26.8, 37.0, 2], [29.2, 15.6, 6], [33.1, 47.9, 2], [49.5, 46.7, 1], [51.0, 46.1, 3], [52.0, 45.8, 2], [89.9, 35.9, 2], [307.0, 436.0, 4], [424.1, 601.9, 2]], "BEB_cross_section_Å²": {"8 eV": 0.132, "10 eV": 0.39, "12 eV": 0.753, "15 eV": 2.49, "20 eV": 7.25, "30 eV": 13.9, "50 eV": 19.3, "70 eV": 20.5, "100 eV": 19.9, "200 eV": 15.7, "500 eV": 9.17, "1000 eV": 5.54}, "its_peak": {"eV": 74, "Å²": 20.5}, "BEB_rate_coefficient_for_Maxwellian_electrons_m³_per_s": {"kT = 2 eV": {"value": 6.1e-16, "with_the_methods'_highest_and_lowest_ionisation_energies": [6.1e-16, 7e-16]}, "kT = 3 eV": {"value": 4.2e-15, "with_the_methods'_highest_and_lowest_ionisation_energies": [4.2e-15, 4.4e-15]}, "kT = 5 eV": {"value": 2.6e-14, "with_the_methods'_highest_and_lowest_ionisation_energies": [2.6e-14, 2.7e-14]}, "kT = 10 eV": {"value": 1.4e-13, "with_the_methods'_highest_and_lowest_ionisation_energies": [1.4e-13, 1.4e-13]}}, "on_G₀W₀'s_levels": {"G₀W₀_levels_[binding_eV,kinetic_eV,electrons,make-up]": [[6.8, 41.9, 1, "68% Ta 5d, 23% Cl 3p"], [9.7, 39.6, 2, "54% N 2p"], [11.5, 24.1, 2, "100% Cl 3p"], [11.8, 23.8, 3, "93% Cl 3p"], [12.0, 23.7, 2, "87% Cl 3p"], [12.0, 27.2, 2, "78% Cl 3p"], [12.4, 26.2, 1, "68% Cl 3p"], [12.7, 24.6, 4, "79% Cl 3p"], [12.9, 35.7, 1, "24% N 2p, 23% Cl 3p"], [13.0, 34.3, 1, "27% Cl 3p, 21% N 2p"], [13.1, 27.4, 2, "76% Cl 3p"], [13.6, 24.6, 2, "74% Cl 3p"], [14.1, 32.5, 2, "48% C 2p, 30% H 1s"], [14.7, 28.1, 2, "59% C 2p, 37% H 1s"], [16.1, 35.4, 2, "44% C 2p, 29% N 2p"], [16.3, 26.9, 2, "49% C 2p, 23% H 1s"], [16.7, 30.5, 2, "44% C 2p, 24% N 2p"], [20.8, 41.6, 2, "31% H 1s, 24% C 2s"], [23.8, 38.3, 2, "47% C 2s, 30% H 1s"], [24.4, 15.7, 6, "90% Cl 3s"], [28.2, 48.6, 2, "44% N 2s, 25% C 2s"], [45.7, 46.2, 3, "98% Ta 5p", "DFT's"], [46.4, 46.0, 3, "97% Ta 5p", "DFT's"], [80.4, 36.4, 2, "98% Ta 5s", "DFT's"], [281.0, 435.5, 4, "99% C 1s", "DFT's"], [393.0, 601.4, 2, "100% N 1s", "DFT's"]], "BEB_cross_section_Å²": {"8 eV": 0.158, "10 eV": 0.463, "12 eV": 1.03, "15 eV": 3.97, "20 eV": 9.55, "30 eV": 17.0, "50 eV": 22.7, "70 eV": 23.7, "100 eV": 22.7, "200 eV": 17.7, "500 eV": 10.2, "1000 eV": 6.16}, "its_peak": {"eV": 70, "Å²": 23.7}, "BEB_rate_coefficient_for_Maxwellian_electrons_m³_per_s": {"kT = 2 eV": 8.5e-16, "kT = 3 eV": 5.8e-15, "kT = 5 eV": 3.5e-14, "kT = 10 eV": 1.7e-13}, "agreement": "Its first level, at 6.84 eV, is 2% below ωB97M-V's vertical ionisation energy without its spin–orbit shift. Its peak is 16% above that on Hartree–Fock's levels, and its rate at kT = 3 eV is 39% above theirs."}, "in_ωB97M-V": {"dipole_moment_D": 3.77, "mean_polarisability_Å³": 18.0}, "atoms_in_ωB97X-D3(BJ)_Å": "Ta 0.000 0.000 0.000; Cl -0.328 0.884 2.109; Cl -1.797 -1.384 -0.362; Cl 0.199 1.270 -1.920; C 2.198 -2.154 0.079; N 1.751 -0.775 0.153; C 2.808 0.203 0.386; H 2.684 -2.459 1.022; H 2.922 -2.287 -0.744; H 1.339 -2.816 -0.102; H 3.312 0.020 1.350; H 3.552 0.187 -0.429; H 2.385 1.224 0.425", "run_times": ["ωB97X-D3(BJ) relaxations of a neutral species, with its vibrations, and its single points in four functionals and with spin–orbit coupling, and its ions at that structure, its Hartree–Fock orbitals and its dipole in small fields, in PySCF (13 atoms): 1,805 s on 8 vCPUs (AMD EPYC).", "ωB97X-D3(BJ) single points of a neutral and its cation, with the neutral's Hartree–Fock orbitals and G0W0 levels, in PySCF (13 atoms): 158 s on 8 vCPUs (AMD EPYC)."]}